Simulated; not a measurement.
{"series": "Layers of Zr*, on the faces of conductors", "what_changes": "the face", "about": "These values are gathered from the members' own records, and the series may have further members that aren't given here. A pair of members is compared in the methods that have both. The methods disagree on it if two put it in opposite orders, each by more than any stated margin, and it's otherwise too close to tell if one is within that margin. Signs are counted likewise. A percentage is null where the mean size is within the margin. Agreement between methods doesn't show that they're right.", "quantities": [{"quantity": "the rise in the mean energy of a copy from a lone one to 5 a nm², with the layer's energy taken as linear between the calculated counts, in eV", "methods_and_checks": ["Plane-wave PAW DFT. rev-vdW-DF2 made the structures and vibrations, from starts that learned potentials proposed, and r²SCAN+rVV10, optB88-vdW and RPBE are single points on those structures. optB88-vdW is close kin to rev-vdW-DF2, so their agreement shows little. RPBE has no dispersion, so it binds large fragments too weakly, to the slab and to each other. A star marks what is adsorbed. Energies are electronic, with no zero-point energy unless they say so. PET-MAD ran with D3 dispersion. Each layer is the lowest that was found with every copy whole and touching the slab, and with no atom of the slab over about 1.8 Å from its site. It has to repeat with the cell, so an order that doesn't fit is missed. Copies may not come within bonding distance, of about 1.25 single bonds, except by metal, Si or B atoms, or as bare P. Nothing here tests a layer against breaking up, or against a compound of the film. Against the 7 densest layers seen in vacuum on Ru and Rh, the mean absolute error was 0.10 of a layer (17% of the mean size) in rev-vdW-DF2, 0.14 (23%) in r²SCAN+rVV10, 0.10 (17%) in optB88-vdW and 0.08 (14%) in RPBE. Ours end where one more molecule binds by under 30 kT, partly at assumed temperatures, and Cl's and Br's were 56% and 31% too dense in rev-vdW-DF2, though slow sticking may limit the measured ones. Against 2 measured falls of binding with coverage on Ru, the mean absolute error was 0.18 eV (41% of the mean size) in rev-vdW-DF2, 0.15 (34%) in r²SCAN+rVV10, 0.18 (40%) in optB88-vdW and 0.07 (16%) in RPBE. So rev-vdW-DF2 met our pass mark (20% in the layers, and 0.2 eV and 50% in the falls). No measured case was of a large ligand, or on Mo or a compound."], "members": [{"member": "D0₂₃-ZrAl₃(110)", "note": "Its own record lists doubts.", "rev-vdW-DF2": -0.29, "r²SCAN+rVV10": -0.22, "optB88-vdW": -0.28, "RPBE": -0.19}, {"member": "ZrSi₂(021)", "note": "Its own record lists doubts.", "rev-vdW-DF2": 0.33, "r²SCAN+rVV10": 0.41, "optB88-vdW": 0.32, "RPBE": 0.33}], "agreement": {"margin": 0.03, "all methods but RPBE": {"on_each_member's_sign": {"agree": 2, "disagree": 0}, "on_each_pair's_order": {"agree": 1, "disagree": 0}}, "all methods": {"on_each_member's_sign": {"agree": 2, "disagree": 0}, "on_each_pair's_order": {"agree": 1, "disagree": 0}}, "r²SCAN+rVV10 against rev-vdW-DF2": {"on_each_member's_sign": {"agree": 2, "disagree": 0}, "on_each_pair's_order": {"agree": 1, "disagree": 0}, "mean_difference": 0.075, "mean_absolute_difference_as_percent_of_the_mean_size": 24.2, "mean_absolute_difference_in_changes_between_members_as_percent_of_their_mean_size": 1.6}, "optB88-vdW against rev-vdW-DF2": {"on_each_member's_sign": {"agree": 2, "disagree": 0}, "on_each_pair's_order": {"agree": 1, "disagree": 0}, "mean_difference": 0.0, "mean_absolute_difference_as_percent_of_the_mean_size": 3.2, "mean_absolute_difference_in_changes_between_members_as_percent_of_their_mean_size": 3.2}, "RPBE against rev-vdW-DF2": {"on_each_member's_sign": {"agree": 2, "disagree": 0}, "on_each_pair's_order": {"agree": 1, "disagree": 0}, "mean_difference": 0.05, "mean_absolute_difference_as_percent_of_the_mean_size": 16.1, "mean_absolute_difference_in_changes_between_members_as_percent_of_their_mean_size": 16.1}}}]}